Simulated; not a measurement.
{"series": "Capture at the (+4/+3) level of defects on a site of N in wurtzite AlN", "what_changes": "the atom that is put in", "about": "These values are gathered from the members' own records, and the series may have further members that aren't given here. A pair of members is compared in the methods that have both. The methods disagree on it if two put it in opposite orders, each by more than any stated margin, and it's otherwise too close to tell if one is within that margin. Signs are counted likewise. A percentage is null where the mean size is within the margin. Agreement between methods doesn't show that they're right.", "quantities": [{"quantity": "the level above the valence band, in eV"}, {"quantity": "the mean of the two charges' relaxation energies, in eV", "methods_and_checks": ["DFT, in supercells of 120 to 224 sites, with the screened hybrid HSE06, r²SCAN with 1/ε∞ of exact exchange (DD-r²SCAN), the middle-range hybrid HISS and plain r²SCAN. Each has its own band edges and its own curves, along the line between the two charges' minima. A small v is a vacancy. These missed their lab check: 20 in HSE06, mostly in GaN, were too large by 0.17 eV on average (53% of their mean), as an offset and not a factor, though changes within a host were good to 28%."], "members": [{"member": "C_N", "note": "+3 is never the stable charge. Its own record has further notes. In C_N(+4), C has left its site.", "DD-r²SCAN": 1.35, "HISS": 1.41, "r²SCAN": 1.17}, {"member": "Al_N", "note": "+3 is never the stable charge. Its own record has further notes.", "HSE06": 1.3, "DD-r²SCAN": 1.37, "HISS": 1.42}, {"member": "Si_N", "note": "+4 is never the stable charge. +3 is never the stable charge. Its own record has further notes. In Si_N(+4), Si has left its site.", "HSE06": 1.63, "DD-r²SCAN": 1.71, "HISS": 1.81, "r²SCAN": 1.53}, {"member": "P_N", "note": "Its own record has further notes. In P_N(+4), P has left its site. r²SCAN's rests on an extended curve.", "HSE06": 1.97, "DD-r²SCAN": 2.08, "HISS": 2.23, "r²SCAN": 1.78}, {"member": "Ge_N", "note": "+4 is never the stable charge. +3 is never the stable charge. Its own record has further notes.", "HSE06": 1.39, "DD-r²SCAN": 1.48, "HISS": 1.58, "r²SCAN": 1.24}, {"member": "Sb_N", "note": "+4 is never the stable charge. Its own record has further notes.", "HSE06": 1.22, "HISS": 1.38, "r²SCAN": 1.0}]}, {"quantity": "the classical barrier to capturing a hole, in eV, where the level is in the gap and the curves give one under 2.5", "methods_and_checks": ["DFT, in supercells of 120 to 224 sites, with the screened hybrid HSE06, r²SCAN with 1/ε∞ of exact exchange (DD-r²SCAN), the middle-range hybrid HISS and plain r²SCAN. Each has its own band edges and its own curves, along the line between the two charges' minima. A small v is a vacancy. These missed their lab check: half of 16 in HSE06 were 0.12 to 2.3 eV where the measured activation energy is under 0.09, so a high one doesn't show that the real capture is slow."], "members": [{"member": "C_N", "note": "+3 is never the stable charge. Its own record has further notes. In C_N(+4), C has left its site.", "DD-r²SCAN": 0.03, "HISS": 0.05}, {"member": "Al_N", "note": "+3 is never the stable charge. Its own record has further notes."}, {"member": "Si_N", "note": "+4 is never the stable charge. +3 is never the stable charge. Its own record has further notes. In Si_N(+4), Si has left its site. DD-r²SCAN's and HISS's rest on an extended curve.", "HSE06": 0.02, "DD-r²SCAN": 0.02, "HISS": 0.01}, {"member": "P_N", "note": "Its own record has further notes. In P_N(+4), P has left its site."}, {"member": "Ge_N", "note": "+4 is never the stable charge. +3 is never the stable charge. Its own record has further notes. DD-r²SCAN's and HISS's rest on an extended curve.", "HSE06": 0.02, "DD-r²SCAN": 0.01, "HISS": 0.0}, {"member": "Sb_N", "note": "+4 is never the stable charge. Its own record has further notes.", "HSE06": 0.06, "DD-r²SCAN": 0.0, "HISS": 0.02}]}]}